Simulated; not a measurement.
{"formula": "SrMg5P4", "space_group": "P-3m1", "property": "dielectric response", "method": {"name": "r²SCAN perturbation theory, at 0 K", "program": "dft", "known_error": "In our tests against measurements, in r²SCAN, electronic permittivities of main-group and closed-shell compounds were typically 4% too high (65 crystals), and static ones under 20 were 4% off (85, mostly measured at room temperature)."}, "notes": ["The indices and the reflectance, at normal incidence, hold well below the gap and above the vibrations, and the polarisability is by Clausius and Mossotti's relation. A single permittivity is a mean over directions, and the single index and the reflectance follow from the mean electronic permittivity. The principal indices are listed lowest first, and the birefringence is their spread.", "Tensors have x along a and y in the plane of a and b, and a Born tensor is that of the atom at its site's listed position, with a row for each direction of the field. An element's sites are numbered in the structure's order.", "The listed frequencies are harmonic, at Γ and transverse, with each degenerate set given once. Stability away from Γ wasn't calculated.", "The remaining notes are on the crystal's structure and ground state.", "The gap in r²SCAN is typically 20 to 30% too narrow, by our tests."], "caution": "Some of these results are doubtful; see the notes after them.", "structure": {"cell": {"a": 4.221, "c": 13.795}, "sites": [["Sr", "1a", 0, 0, 0], ["Mg", "1b", 0, 0, 0.5], ["Mg", "2d", "1/3", "2/3", 0.1974], ["Mg", "2d", "1/3", "2/3", 0.666], ["P", "2d", "1/3", "2/3", 0.3894], ["P", "2d", "1/3", "2/3", 0.8585]], "relaxed_in": "r²SCAN", "starting_structure": "a calculated one, made by putting other elements into a structure from the Materials Project or the Crystallography Open Database and relaxing it with the learned potential PET-OMat"}, "values": {"static_permittivity": 17.0, "electronic_permittivity": 7.34, "ionic_permittivity": 9.66, "refractive_index": 2.71, "principal_refractive_indices": [2.684, 2.684, 2.759], "birefringence": 0.075, "reflectance_below_the_gap": 0.212, "electronic_polarisability_Å3_per_formula_unit": 34.5, "static_permittivity_tensor": [[16.8, 0, 0], [0, 16.8, 0], [0, 0, 17.3]], "electronic_permittivity_tensor": [[7.21, 0, 0], [0, 7.21, 0], [0, 0, 7.61]], "born_charges_e": [{"site": "Sr", "mean": 2.48, "tensor": [[2.2, 0, 0], [0, 2.2, 0], [0, 0, 3.04]]}, {"site": "Mg1", "mean": 2.54, "tensor": [[2.67, 0, 0], [0, 2.67, 0], [0, 0, 2.28]]}, {"site": "Mg2", "mean": 1.66, "tensor": [[1.7, 0, 0], [0, 1.7, 0], [0, 0, 1.58]]}, {"site": "Mg3", "mean": 1.85, "tensor": [[1.85, 0, 0], [0, 1.85, 0], [0, 0, 1.86]]}, {"site": "P1", "mean": -3.02, "tensor": [[-3.12, 0, 0], [0, -3.12, 0], [0, 0, -2.81]]}, {"site": "P2", "mean": -3.01, "tensor": [[-2.87, 0, 0], [0, -2.87, 0], [0, 0, -3.28]]}], "infrared_active_frequencies_cm-1": [88, 134, 150, 176, 208, 262, 293, 313, 317, 331], "permittivity_that_each_adds": [0.29, 3.6, 0.52, 0.22, 2.15, 0.03, 0.4, 0.15, 1.63, 0.69], "other_optical_frequencies_cm-1": [88, 143, 165, 263, 277, 316, 333, 359], "highest_polar_longitudinal_frequency_cm-1": 400}, "ground_state": {"method": "r²SCAN", "program": "dft", "energy_above_hull_meV_per_atom": 25, "magnetic_order": "none"}, "notes_on_the_results": {"notes": ["The k-mesh may be coarse for the vibrations. It wasn't refined further, since a small error in their forces would change the static permittivity by under 4%.", "Of the 9.66 that the ions add to the mean permittivity, 3.60 comes from the vibration at 134 cm⁻¹ (kinetic energy 58% Mg, 25% Sr and 16% P), 2.15 from that at 208 cm⁻¹ (55% Mg and 41% P) and 1.63 from that at 317 cm⁻¹ (61% Mg and 39% P). The lowest vibration that adds 0.1 or more is at 88 cm⁻¹ (43% Mg, 42% Sr and 15% P), and adds 0.29. The polar vibrations' mean frequency, weighted by what each adds and taken over inverse squares, is 167 cm⁻¹.", "The lowest optical vibration's kinetic energy is 55% P and 45% Mg, and the highest one's 51% Mg and 49% P.", "The structure's symmetry forbids piezoelectricity."]}, "run_times": {"this_property": ["r²SCAN DFPT Γ-point phonons, permittivity and Born charges with their ground state (10 atoms, 98 k-points, further k-points of its own for the field's response): 81 s on 4 vCPUs (Intel Xeon 6975P-C)."]}}